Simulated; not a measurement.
{"formula": "LaYIrO6", "space_group": "P-31c", "property": "Bader charges", "method": {"name": "r²SCAN, with Bader's analysis of the density", "program": "our DFT code", "known_error": "In our tests on over 100 crystals, our DFT code's and VASP's mean charges of an element differed by 0.01 e in the median, and by about 0.3 e at most, in perchlorates, where our DFT code's match a calculation with all the electrons."}, "notes": ["A Bader charge is not an oxidation state: in a salt it's usually smaller, and in an alloy it also counts how the atoms share the space.", "Our own script averages the atoms' charges, and gives any maximum of the density on a bond between two like atoms of a non-metal or metalloid to those atoms.", "The values leave out spin–orbit coupling.", "The remaining notes are on the crystal's structure and ground state.", "With spin–orbit coupling a gap in r²SCAN is usually too narrow, so it needn't be nearer the real one than the gap without.", "The magnetic orders were compared without spin–orbit coupling, which is strong on Ir, and can change which is lowest.", "r²SCAN can choose the wrong magnetic order, or give one to a crystal that really has none."], "caution": "The crystal's structure or ground state is in some doubt; see the notes after the results.", "values": {"mean_charges_e": {"La": 2.26, "Y": 2.24, "Ir": 2.29, "O": -1.13}, "mean_basin_volumes_Å3": {"La": 19.5, "Y": 12.6, "Ir": 10.6, "O": 15.0}}, "structure": {"cell": {"a": 5.516, "c": 10.064}, "sites": [["La", "2b", 0, 0, 0], ["Y", "2c", "1/3", "2/3", 0.25], ["Ir", "2d", "2/3", "1/3", 0.25], ["O", "12i", 0.0428, 0.3803, 0.6409]], "relaxed_in": "r²SCAN", "starting_structure": "a calculated one from the Alexandria database"}, "ground_state": {"method": "r²SCAN", "program": "our DFT code", "energy_above_hull_meV_per_atom": 64, "magnetic_order": "antiferromagnetic"}, "notes_on_the_results": {"notes": ["The remaining notes are on the crystal's structure and ground state.", "The ground state's band edges weren't searched for again with spin–orbit coupling, so its gap with that may be too wide.", "Without a U, the gap in r²SCAN of a compound with moments on an open d shell can be several times too narrow."]}, "run_times": {"this_property": ["Our DFT code, r²SCAN single point with Bader charges (36 atoms, 96 k-points, spin-polarised): 95 s on 16 vCPUs (AMD EPYC)."]}}